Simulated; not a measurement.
{"material": "ScIr on Si(111)", "family": "metallic compounds on silicon and germanium", "design": {"semiconductor": "Si", "face": "(111)", "contact": "ScIr"}, "name": "ScIr on Si(111)", "semiconductor": "Si", "semiconductor_face": "(111)", "contact": "ScIr", "contact_structure": "relaxed from COD 1537629", "contact_space_group": "Pm-3m", "spin": "none, so any magnetic order is left out", "terminating_element": null, "segregated_element": null, "method": "Periodic cells of alternating semiconductor and contact, each with two interfaces and its own orientation of the contact, which takes the strain. The learned potential PET-MAD chose each cell's endings and arrangement. Our DFT code then relaxed all but the semiconductor's middle in r²SCAN (PAW, 480 eV). A barrier joins r²SCAN's Fermi level to the bulk's HSE06 band edges through the electrostatic potential in that middle, with spin–orbit coupling in the valence edge. It and the interface energy are means of the cell's two interfaces. The interface energy is against the bulk semiconductor and the strained contact, whose strain energy is the learned potential's, at the chemical potentials given, which are in the middle of any range that is left free, and against the pure element for any added atoms. That with no reservoir has each cell at the potentials that favour it least, of those that the two crystals allow. A relaxation has settled once its forces are under 0.12 eV/Å and the next step promises under 0.03 eV, or once they are under 0.35 eV/Å and two steps have gained under 0.03 eV.", "check_against_measurements": {"summary": "This method failed its comparison with measurements on such contacts. Against published barriers of 12 compound contacts on Si and Ge, half of them sputtered nitrides and most with one reading, it was 0.30 eV off (root mean square). The difference between two contacts was 0.36 eV off, which is worse than the 0.26 eV of predicting none, and had the right sign in only 7 of 18 pairs that differ by 0.2 eV or more. Three of the nitrides, including the worst miss, had an amorphous layer at the interface, which the calculation lacks, but it fails without them too. SiGe and interface energies are unchecked. So these values are this method's, and aren't known to be a real contact's.", "properties": {}}, "notes": ["every interface is clean and at 0 K; the search lets the outer 3 to 4 Å of each crystal mix, which for a reactive metal can take up most or all of the contact, as that may be only 11 Å thick", "the search is short and can miss the lowest arrangement, and the barriers have no image lowering or band bending", "the k-mesh is shifted to leave out the zone's centre, so states at a band's very edge aren't sampled; a negative barrier means that the Fermi level lies in the band, and its size is rough", "VASP supplied the band edges' small steps from the k-mesh to the true extrema, and the spin–orbit shift"], "caution": "Some of these results are doubtful; see the notes after them.", "electron_barrier_eV": 0.33, "hole_barrier_eV": 0.79, "hse06_band_gap_eV": 1.12, "interface_energy_J_per_m2": 0.33, "interface_energy_with_no_reservoir_J_per_m2": 0.66, "values_are": "means over the cells", "cells_without_a_result": 0, "barrier_standard_error_eV": 0.13, "barrier_standard_error_is": "from these cells' scatter", "chemical_potentials_against_the_elements_eV": {"Si": 0.0, "Sc": -1.14, "Ir": -1.14}, "cells": [{"contact_face": "(111)", "contact_strains_percent": [-2.2, -2.2], "area_angstrom2": 51.3, "formula": "Ir20Sc22Si61", "electron_barrier_eV": 0.16, "hole_barrier_eV": 0.96, "interface_energy_J_per_m2": 0.14, "rough_electron_barriers_at_the_semiconductors_upper_and_lower_faces_from_the_field_in_its_middle_eV": [0.08, 0.25], "depth_of_the_deepest_atom_whose_bonding_differs_from_the_bulks_angstrom": 3.9, "k_mesh": [4, 4, 1], "largest_force_eV_per_angstrom": 0.106, "relaxation_settled": true, "thickest_mixed_layer_angstrom": 2.1, "contact_atoms": 42, "contact_atoms_over_3.6_angstrom_from_the_semiconductors": 21, "structure_from_the_learned_potential": {"lattice_angstrom": [[7.693, 0.0, 0.0], [-3.846, 6.662, 0.0], [4.888, -2.77, 36.838]], "species": ["Sc", "Sc", "Sc", "Ir", "Ir", "Ir", "Sc", "Sc", "Sc", "Ir", "Si", "Si", "Si", "Si", "Si", "Si", "Ir", "Sc", "Sc", "Si", "Si", "Si", "Si", "Si", "Si", "Si", "Si", "Si", "Si", "Si", "Si", "Si", "Si", "Si", "Si", "Si", "Si", "Si", "Si", "Si", "Si", "Si", "Si", "Si", "Si", "Si", "Si", "Si", "Si", "Si", "Si", "Si", "Si", "Si", "Si", "Si", "Si", "Si", "Si", "Si", "Si", "Si", "Si", "Si", "Si", "Si", "Si", "Si", "Si", "Sc", "Si", "Si", "Sc", "Ir", "Ir", "Si", "Si", "Ir", "Si", "Sc", "Sc", "Sc", "Ir", "Ir", "Ir", "Sc", "Sc", "Sc", "Ir", "Ir", "Ir", "Sc", "Sc", "Sc", "Ir", "Ir", "Ir", "Sc", "Sc", "Sc", "Ir", "Ir", "Ir"], "cartesian_positions_angstrom": [[0.852, 6.332, -15.341], [4.734, 4.094, -15.32], [0.902, 1.87, -15.311], [3.388, 6.304, -14.516], [-0.385, 4.14, -14.334], [3.479, 1.804, -14.222], [2.214, 3.966, -13.421], [6.022, 2.009, -13.405], [-1.78, 6.32, -13.235], [0.928, 6.1, -12.432], [3.281, 6.432, -12.253], [-0.17, 3.952, -11.898], [3.733, 2.448, -11.713], [1.389, 2.261, -10.695], [-2.292, 4.172, -10.662], [3.376, 0.211, -10.64], [-2.876, 6.567, -10.569], [2.452, 4.765, -10.28], [5.938, 1.35, -10.223], [3.947, 0.022, -8.307], [3.898, 6.583, -8.335], [-1.957, 3.446, -8.311], [1.816, 3.119, -8.261], [0.021, 4.443, -7.494], [5.864, 1.164, -7.476], [3.737, 4.37, -7.464], [1.954, 0.967, -7.412], [1.923, 1.11, -5.104], [0.0, 4.442, -5.104], [5.77, 1.11, -5.104], [3.846, 4.442, -5.104], [3.846, 2.221, -4.318], [1.923, 5.552, -4.318], [0.0, 2.221, -4.318], [-1.923, 5.552, -4.318], [3.846, 2.221, -1.963], [1.923, 5.552, -1.963], [0.0, 2.221, -1.963], [-1.923, 5.552, -1.963], [-1.923, 3.331, -1.178], [-3.846, 6.662, -1.178], [1.923, 3.331, -1.178], [0.0, 6.662, -1.178], [-1.923, 3.331, 1.178], [-3.846, 6.662, 1.178], [1.923, 3.331, 1.178], [0.0, 6.662, 1.178], [0.0, 4.442, 1.963], [1.923, 1.11, 1.963], [3.846, 4.442, 1.963], [5.77, 1.11, 1.963], [0.0, 4.442, 4.318], [1.923, 1.11, 4.318], [3.846, 4.442, 4.318], [5.77, 1.11, 4.318], [1.923, 5.552, 5.104], [3.846, 2.221, 5.104], [-1.923, 5.552, 5.104], [0.0, 2.221, 5.104], [3.912, 2.192, 7.438], [1.894, 5.494, 7.439], [0.061, 2.24, 7.491], [-1.956, 5.547, 7.479], [7.607, -0.011, 8.173], [-0.006, 6.632, 8.213], [2.027, 3.305, 8.325], [-1.881, 3.326, 8.335], [7.129, 0.546, 10.414], [2.864, 2.681, 10.557], [-2.862, 5.031, 10.57], [3.834, 0.273, 10.539], [5.35, 2.23, 10.635], [0.166, 3.407, 10.64], [1.616, 0.885, 11.504], [1.766, 5.936, 11.889], [3.142, 3.998, 12.545], [-0.69, 5.634, 12.516], [-1.916, 3.447, 12.642], [-0.647, 1.314, 12.7], [4.337, 1.26, 13.682], [-3.126, 5.94, 13.846], [0.735, 3.517, 13.87], [3.286, 3.539, 14.878], [-0.621, 5.723, 14.934], [-0.652, 1.391, 15.018], [1.956, 5.782, 15.766], [1.963, 1.338, 15.854], [-1.924, 3.567, 15.844], [-3.194, 5.791, 16.785], [4.516, 1.33, 16.766], [0.67, 3.568, 16.756], [3.225, 3.565, 17.738], [-0.616, 5.787, 17.747], [-0.627, 1.33, 17.772], [1.943, 1.334, 18.69], [-1.916, 3.571, 18.679], [1.948, 5.781, 18.68], [-3.191, 5.773, 19.651], [4.501, 1.338, 19.612], [0.656, 3.562, 19.558], [3.193, 3.549, 20.614], [-0.616, 5.786, 20.598], [-0.627, 1.332, 20.583]]}, "structure_relaxed_in_r2scan": {"lattice_angstrom": [[7.693, 0.0, 0.0], [-3.846, 6.662, 0.0], [4.891, -2.815, 36.879]], "species": ["Sc", "Sc", "Sc", "Ir", "Ir", "Ir", "Sc", "Sc", "Sc", "Ir", "Si", "Si", "Si", "Si", "Si", "Si", "Ir", "Sc", "Sc", "Si", "Si", "Si", "Si", "Si", "Si", "Si", "Si", "Si", "Si", "Si", "Si", "Si", "Si", "Si", "Si", "Si", "Si", "Si", "Si", "Si", "Si", "Si", "Si", "Si", "Si", "Si", "Si", "Si", "Si", "Si", "Si", "Si", "Si", "Si", "Si", "Si", "Si", "Si", "Si", "Si", "Si", "Si", "Si", "Si", "Si", "Si", "Si", "Si", "Si", "Sc", "Si", "Si", "Sc", "Ir", "Ir", "Si", "Si", "Ir", "Si", "Sc", "Sc", "Sc", "Ir", "Ir", "Ir", "Sc", "Sc", "Sc", "Ir", "Ir", "Ir", "Sc", "Sc", "Sc", "Ir", "Ir", "Ir", "Sc", "Sc", "Sc", "Ir", "Ir", "Ir"], "cartesian_positions_angstrom": [[0.857, 6.354, -15.346], [4.746, 4.128, -15.348], [0.91, 1.899, -15.324], [3.404, 6.339, -14.529], [-0.38, 4.157, -14.341], [3.489, 1.824, -14.234], [2.245, 4.007, -13.463], [6.037, 2.026, -13.433], [-1.785, 6.329, -13.249], [0.923, 6.124, -12.413], [3.287, 6.448, -12.266], [-0.15, 3.97, -11.922], [3.718, 2.46, -11.745], [1.39, 2.235, -10.731], [-2.268, 4.151, -10.665], [3.36, 0.224, -10.65], [-2.872, 6.533, -10.558], [2.5, 4.742, -10.358], [5.948, 1.334, -10.261], [3.939, 0.023, -8.308], [3.894, 6.534, -8.328], [-1.95, 3.409, -8.298], [1.827, 3.106, -8.282], [0.024, 4.441, -7.496], [5.859, 1.116, -7.46], [3.737, 4.335, -7.452], [1.941, 0.946, -7.421], [1.923, 1.11, -5.104], [0.0, 4.442, -5.104], [5.77, 1.11, -5.104], [3.846, 4.442, -5.104], [3.846, 2.221, -4.318], [1.923, 5.552, -4.318], [0.0, 2.221, -4.318], [-1.923, 5.552, -4.318], [3.846, 2.221, -1.963], [1.923, 5.552, -1.963], [0.0, 2.221, -1.963], [-1.923, 5.552, -1.963], [-1.923, 3.331, -1.178], [-3.846, 6.662, -1.178], [1.923, 3.331, -1.178], [0.0, 6.662, -1.178], [-1.923, 3.331, 1.178], [-3.846, 6.662, 1.178], [1.923, 3.331, 1.178], [0.0, 6.662, 1.178], [0.0, 4.442, 1.963], [1.923, 1.11, 1.963], [3.846, 4.442, 1.963], [5.77, 1.11, 1.963], [0.0, 4.442, 4.318], [1.923, 1.11, 4.318], [3.846, 4.442, 4.318], [5.77, 1.11, 4.318], [1.923, 5.552, 5.104], [3.846, 2.221, 5.104], [-1.923, 5.552, 5.104], [0.0, 2.221, 5.104], [3.875, 2.196, 7.445], [1.888, 5.513, 7.434], [0.04, 2.249, 7.473], [-1.951, 5.544, 7.498], [7.604, 0.01, 8.19], [-0.006, 6.639, 8.264], [1.982, 3.336, 8.332], [-1.909, 3.311, 8.342], [7.12, 0.551, 10.458], [2.875, 2.713, 10.561], [-2.88, 5.048, 10.582], [3.876, 0.291, 10.595], [5.322, 2.239, 10.589], [0.165, 3.387, 10.676], [1.629, 0.926, 11.512], [1.798, 5.911, 11.953], [3.198, 3.986, 12.592], [-0.695, 5.646, 12.521], [-1.886, 3.476, 12.542], [-0.641, 1.318, 12.712], [4.343, 1.285, 13.697], [-3.104, 5.942, 13.868], [0.765, 3.504, 13.87], [3.292, 3.551, 14.918], [-0.59, 5.747, 14.939], [-0.634, 1.386, 15.023], [1.971, 5.786, 15.768], [1.973, 1.342, 15.876], [-1.896, 3.574, 15.837], [-3.173, 5.787, 16.805], [4.531, 1.342, 16.786], [0.679, 3.566, 16.778], [3.24, 3.566, 17.757], [-0.6, 5.782, 17.76], [-0.613, 1.331, 17.781], [1.953, 1.332, 18.708], [-1.899, 3.564, 18.699], [1.96, 5.779, 18.694], [-3.18, 5.771, 19.673], [4.513, 1.328, 19.636], [0.672, 3.558, 19.588], [3.216, 3.542, 20.632], [-0.607, 5.767, 20.607], [-0.62, 1.328, 20.602]]}}, {"contact_face": "(100)", "contact_strains_percent": [3.7, -0.2], "area_angstrom2": 64.1, "formula": "Ir30Sc27Si80", "electron_barrier_eV": 0.25, "hole_barrier_eV": 0.87, "interface_energy_J_per_m2": 0.42, "rough_electron_barriers_at_the_semiconductors_upper_and_lower_faces_from_the_field_in_its_middle_eV": [0.45, 0.05], "k_mesh": [4, 4, 1], "largest_force_eV_per_angstrom": 0.064, "relaxation_settled": true, "thickest_mixed_layer_angstrom": 0.6, "contact_atoms": 57, "contact_atoms_over_3.6_angstrom_from_the_semiconductors": 31, "structure_from_the_learned_potential": {"lattice_angstrom": [[0.0, 6.662, 0.0], [-9.616, -3.331, 0.0], [-1.867, 0.833, 39.67]], "species": ["Ir", "Ir", "Ir", "Ir", "Ir", "Ir", "Sc", "Sc", "Sc", "Sc", "Sc", "Sc", "Ir", "Ir", "Ir", "Ir", "Ir", "Ir", "Si", "Si", "Si", "Si", "Si", "Sc", "Sc", "Si", "Si", "Si", "Si", "Si", "Si", "Si", "Si", "Si", "Si", "Si", "Si", "Si", "Si", "Si", "Si", "Si", "Si", "Si", "Si", "Si", "Si", "Si", "Si", "Si", "Si", "Si", "Si", "Si", "Si", "Si", "Si", "Si", "Si", "Si", "Si", "Si", "Si", "Si", "Si", "Si", "Si", "Si", "Si", "Si", "Si", "Si", "Si", "Si", "Si", "Si", "Si", "Si", "Si", "Si", "Si", "Si", "Si", "Si", "Si", "Si", "Si", "Si", "Si", "Si", "Si", "Si", "Si", "Si", "Si", "Sc", "Si", "Si", "Si", "Si", "Si", "Ir", "Ir", "Ir", "Ir", "Ir", "Ir", "Sc", "Sc", "Sc", "Sc", "Sc", "Sc", "Ir", "Ir", "Ir", "Ir", "Ir", "Ir", "Sc", "Sc", "Sc", "Sc", "Sc", "Sc", "Ir", "Ir", "Ir", "Ir", "Ir", "Ir", "Sc", "Sc", "Sc", "Sc", "Sc", "Sc"], "cartesian_positions_angstrom": [[-0.945, 1.817, -15.144], [-0.959, 5.15, -15.146], [-4.171, 1.772, -15.11], [-7.35, 1.772, -15.109], [-7.34, -1.496, -15.101], [-4.178, 5.167, -15.107], [-2.528, 3.481, -13.667], [-8.99, -3.183, -13.665], [-5.759, 3.435, -13.593], [-8.892, 0.158, -13.5], [-2.624, 0.16, -13.503], [-5.758, 0.128, -13.372], [-1.034, 5.196, -11.989], [-0.876, 1.864, -11.988], [-4.12, 4.88, -11.881], [-7.398, -1.782, -11.884], [-7.51, 2.024, -11.822], [-4.006, 2.023, -11.822], [-5.758, 3.398, -10.723], [-9.067, -3.154, -10.784], [-2.45, 3.508, -10.783], [-6.897, 0.1, -10.539], [-4.626, 0.105, -10.539], [-2.089, 0.344, -10.232], [-9.435, 0.347, -10.232], [-5.764, 3.371, -8.329], [-1.986, 3.36, -8.333], [-9.539, -3.304, -8.335], [-3.915, 0.007, -8.196], [-7.608, 0.006, -8.196], [-1.911, 1.134, -7.491], [-9.615, 1.134, -7.492], [-7.654, -2.21, -7.448], [-3.873, 4.453, -7.448], [-5.763, 1.205, -7.418], [-7.693, -2.221, -5.104], [-3.846, 4.442, -5.104], [-5.77, 1.11, -5.104], [0.0, 4.442, -5.104], [-1.923, 1.11, -5.104], [-5.77, -1.11, -4.318], [-1.923, 5.552, -4.318], [-3.846, 2.221, -4.318], [-7.693, 2.221, -4.318], [0.0, 2.221, -4.318], [-5.77, -1.11, -1.963], [-1.923, 5.552, -1.963], [-3.846, 2.221, -1.963], [-7.693, 2.221, -1.963], [0.0, 2.221, -1.963], [-3.846, 0.0, -1.178], [0.0, 6.662, -1.178], [-1.923, 3.331, -1.178], [-5.77, 3.331, -1.178], [-7.693, 0.0, -1.178], [-3.846, 0.0, 1.178], [0.0, 6.662, 1.178], [-1.923, 3.331, 1.178], [-5.77, 3.331, 1.178], [-7.693, 0.0, 1.178], [-1.923, 1.11, 1.963], [-7.693, -2.221, 1.963], [0.0, 4.442, 1.963], [-3.846, 4.442, 1.963], [-5.77, 1.11, 1.963], [-1.923, 1.11, 4.318], [-7.693, -2.221, 4.318], [0.0, 4.442, 4.318], [-3.846, 4.442, 4.318], [-5.77, 1.11, 4.318], [0.0, 2.221, 5.104], [-5.77, -1.11, 5.104], [-7.693, 2.221, 5.104], [-1.923, 5.552, 5.104], [-3.846, 2.221, 5.104], [-3.855, 2.218, 7.454], [-7.703, 2.223, 7.452], [-1.924, 5.545, 7.458], [-5.786, -1.105, 7.467], [-9.613, -1.109, 7.475], [-3.851, -0.008, 8.227], [-5.787, 3.328, 8.223], [-9.615, 3.327, 8.246], [-1.932, 3.321, 8.246], [-7.697, 0.024, 8.297], [-5.805, 3.33, 10.561], [-3.838, -0.055, 10.57], [-9.602, 3.326, 10.592], [-1.958, 3.268, 10.598], [-7.689, 0.011, 10.695], [-3.896, 4.394, 11.341], [-1.915, 1.04, 11.366], [-0.104, 4.458, 11.428], [-5.654, 1.152, 11.434], [-7.697, -2.232, 11.455], [-7.649, 0.677, 13.503], [-4.268, 4.315, 13.661], [-1.724, 0.87, 13.708], [-0.783, 4.382, 13.788], [-4.927, 1.171, 13.819], [-7.691, -2.215, 13.851], [-0.111, 2.285, 14.626], [-3.156, 2.535, 14.791], [-5.707, -0.865, 14.774], [-2.52, 5.608, 14.83], [-6.114, 2.921, 14.922], [-9.149, 2.741, 14.956], [-4.444, 0.948, 16.56], [-1.148, 4.17, 16.573], [-7.611, 1.094, 16.584], [-1.259, 0.893, 16.609], [-7.664, -2.194, 16.623], [-4.403, 4.285, 16.647], [-6.028, -0.659, 18.187], [-9.223, 2.648, 18.186], [-2.815, -0.719, 18.183], [-6.042, 2.653, 18.184], [-2.82, 2.612, 18.196], [-9.22, -0.673, 18.226], [-4.421, 0.974, 19.773], [-7.626, 0.99, 19.79], [-1.215, 4.302, 19.78], [-4.426, 4.305, 19.785], [-7.627, -2.347, 19.792], [-1.215, 0.964, 19.781], [-2.819, -0.693, 21.366], [-6.027, -0.682, 21.372], [-9.227, -0.686, 21.387], [-2.82, 2.638, 21.368], [-6.027, 2.64, 21.377], [-9.226, 2.638, 21.378], [-4.42, 0.976, 22.96], [-7.627, 0.971, 22.986], [-1.217, 4.306, 22.963], [-4.428, 4.309, 22.929], [-7.626, -2.354, 22.954], [-1.209, 0.977, 22.93]]}, "structure_relaxed_in_r2scan": {"lattice_angstrom": [[0.0, 6.662, 0.0], [-9.616, -3.331, 0.0], [-1.805, 0.866, 39.646]], "species": ["Ir", "Ir", "Ir", "Ir", "Ir", "Ir", "Sc", "Sc", "Sc", "Sc", "Sc", "Sc", "Ir", "Ir", "Ir", "Ir", "Ir", "Ir", "Si", "Si", "Si", "Si", "Si", "Sc", "Sc", "Si", "Si", "Si", "Si", "Si", "Si", "Si", "Si", "Si", "Si", "Si", "Si", "Si", "Si", "Si", "Si", "Si", "Si", "Si", "Si", "Si", "Si", "Si", "Si", "Si", "Si", "Si", "Si", "Si", "Si", "Si", "Si", "Si", "Si", "Si", "Si", "Si", "Si", "Si", "Si", "Si", "Si", "Si", "Si", "Si", "Si", "Si", "Si", "Si", "Si", "Si", "Si", "Si", "Si", "Si", "Si", "Si", "Si", "Si", "Si", "Si", "Si", "Si", "Si", "Si", "Si", "Si", "Si", "Si", "Si", "Sc", "Si", "Si", "Si", "Si", "Si", "Ir", "Ir", "Ir", "Ir", "Ir", "Ir", "Sc", "Sc", "Sc", "Sc", "Sc", "Sc", "Ir", "Ir", "Ir", "Ir", "Ir", "Ir", "Sc", "Sc", "Sc", "Sc", "Sc", "Sc", "Ir", "Ir", "Ir", "Ir", "Ir", "Ir", "Sc", "Sc", "Sc", "Sc", "Sc", "Sc"], "cartesian_positions_angstrom": [[-0.968, 1.811, -15.15], [-0.969, 5.143, -15.144], [-4.188, 1.753, -15.124], [-7.367, 1.76, -15.116], [-7.346, -1.529, -15.1], [-4.203, 5.126, -15.102], [-2.545, 3.482, -13.65], [-8.998, -3.161, -13.652], [-5.765, 3.333, -13.551], [-8.909, 0.16, -13.482], [-2.655, 0.172, -13.47], [-5.79, 0.076, -13.383], [-1.042, 5.189, -11.996], [-0.872, 1.836, -11.979], [-4.174, 4.881, -11.897], [-7.341, -1.835, -11.84], [-7.694, 2.024, -11.772], [-3.807, 2.076, -11.692], [-5.766, 3.198, -10.794], [-9.068, -3.073, -10.724], [-2.474, 3.675, -10.699], [-6.903, 0.124, -10.607], [-4.616, 0.136, -10.59], [-2.085, 0.308, -10.198], [-9.444, 0.31, -10.22], [-5.767, 3.353, -8.403], [-1.982, 3.392, -8.321], [-9.545, -3.277, -8.324], [-3.952, 0.019, -8.222], [-7.584, 0.019, -8.233], [-1.931, 1.145, -7.477], [-9.598, 1.144, -7.476], [-7.64, -2.204, -7.462], [-3.893, 4.457, -7.46], [-5.768, 1.216, -7.415], [-7.693, -2.221, -5.104], [-3.846, 4.442, -5.104], [-5.77, 1.11, -5.104], [0.0, 4.442, -5.104], [-1.923, 1.11, -5.104], [-5.77, -1.11, -4.318], [-1.923, 5.552, -4.318], [-3.846, 2.221, -4.318], [-7.693, 2.221, -4.318], [0.0, 2.221, -4.318], [-5.77, -1.11, -1.963], [-1.923, 5.552, -1.963], [-3.846, 2.221, -1.963], [-7.693, 2.221, -1.963], [0.0, 2.221, -1.963], [-3.846, 0.0, -1.178], [0.0, 6.662, -1.178], [-1.923, 3.331, -1.178], [-5.77, 3.331, -1.178], [-7.693, 0.0, -1.178], [-3.846, 0.0, 1.178], [0.0, 6.662, 1.178], [-1.923, 3.331, 1.178], [-5.77, 3.331, 1.178], [-7.693, 0.0, 1.178], [-1.923, 1.11, 1.963], [-7.693, -2.221, 1.963], [0.0, 4.442, 1.963], [-3.846, 4.442, 1.963], [-5.77, 1.11, 1.963], [-1.923, 1.11, 4.318], [-7.693, -2.221, 4.318], [0.0, 4.442, 4.318], [-3.846, 4.442, 4.318], [-5.77, 1.11, 4.318], [0.0, 2.221, 5.104], [-5.77, -1.11, 5.104], [-7.693, 2.221, 5.104], [-1.923, 5.552, 5.104], [-3.846, 2.221, 5.104], [-3.86, 2.22, 7.452], [-7.712, 2.226, 7.449], [-1.931, 5.541, 7.462], [-5.789, -1.105, 7.464], [-9.63, -1.104, 7.483], [-3.856, -0.007, 8.22], [-5.793, 3.324, 8.21], [-9.625, 3.326, 8.245], [-1.95, 3.32, 8.274], [-7.703, 0.022, 8.282], [-5.808, 3.321, 10.547], [-3.846, -0.054, 10.564], [-9.621, 3.31, 10.595], [-1.988, 3.267, 10.642], [-7.691, -0.004, 10.67], [-3.933, 4.408, 11.383], [-1.929, 1.022, 11.396], [-0.097, 4.428, 11.43], [-5.657, 1.146, 11.446], [-7.703, -2.247, 11.418], [-7.625, 0.718, 13.494], [-4.336, 4.428, 13.69], [-1.868, 0.824, 13.742], [-0.74, 4.355, 13.769], [-4.943, 1.231, 13.814], [-7.744, -2.276, 13.769], [-0.146, 2.188, 14.485], [-3.148, 2.592, 14.743], [-5.794, -0.761, 14.904], [-2.482, 5.5, 14.835], [-6.073, 3.058, 14.859], [-9.07, 2.677, 14.971], [-4.354, 0.984, 16.518], [-1.054, 4.122, 16.528], [-7.526, 1.11, 16.54], [-1.204, 0.89, 16.558], [-7.67, -2.153, 16.564], [-4.358, 4.306, 16.63], [-5.973, -0.655, 18.173], [-9.178, 2.66, 18.166], [-2.767, -0.705, 18.161], [-5.986, 2.672, 18.163], [-2.756, 2.633, 18.184], [-9.163, -0.665, 18.231], [-4.372, 0.986, 19.739], [-7.571, 1.003, 19.757], [-1.162, 4.318, 19.748], [-4.374, 4.322, 19.756], [-7.579, -2.336, 19.753], [-1.173, 0.97, 19.746], [-2.769, -0.68, 21.346], [-5.981, -0.671, 21.35], [-9.178, -0.677, 21.366], [-2.772, 2.653, 21.35], [-5.978, 2.658, 21.348], [-9.178, 2.654, 21.354], [-4.38, 0.987, 22.941], [-7.581, 0.985, 22.961], [-1.165, 4.322, 22.943], [-4.375, 4.328, 22.906], [-7.58, -2.346, 22.931], [-1.17, 0.994, 22.906]]}}, {"contact_face": "(110)", "contact_strains_percent": [3.7, -1.2], "area_angstrom2": 89.7, "formula": "Ir34Sc36Si114", "electron_barrier_eV": 0.58, "hole_barrier_eV": 0.54, "interface_energy_J_per_m2": 0.43, "k_mesh": [4, 2, 1], "largest_force_eV_per_angstrom": 0.055, "relaxation_settled": true, "thickest_mixed_layer_angstrom": 0.2, "contact_atoms": 70, "contact_atoms_over_3.6_angstrom_from_the_semiconductors": 40, "structure_from_the_learned_potential": {"lattice_angstrom": [[0.0, 6.662, 0.0], [-13.463, -3.331, 0.0], [-2.914, 2.414, 38.513]], "species": ["Sc", "Sc", "Sc", "Sc", "Sc", "Sc", "Ir", "Ir", "Ir", "Ir", "Ir", "Ir", "Ir", "Ir", "Ir", "Si", "Ir", "Sc", "Sc", "Ir", "Sc", "Sc", "Sc", "Sc", "Si", "Si", "Si", "Si", "Si", "Si", "Si", "Si", "Si", "Si", "Si", "Si", "Si", "Si", "Si", "Si", "Si", "Si", "Si", "Si", "Si", "Si", "Si", "Si", "Si", "Si", "Si", "Si", "Si", "Si", "Si", "Si", "Si", "Si", "Si", "Si", "Si", "Si", "Si", "Si", "Si", "Si", "Si", "Si", "Si", "Si", "Si", "Si", "Si", "Si", "Si", "Si", "Si", "Si", "Si", "Si", "Si", "Si", "Si", "Si", "Si", "Si", "Si", "Si", "Si", "Si", "Si", "Si", "Si", "Si", "Si", "Si", "Si", "Si", "Si", "Si", "Si", "Si", "Si", "Si", "Si", "Si", "Si", "Si", "Si", "Si", "Si", "Si", "Si", "Si", "Si", "Si", "Si", "Si", "Si", "Si", "Si", "Si", "Si", "Si", "Si", "Si", "Si", "Si", "Si", "Si", "Si", "Si", "Si", "Si", "Si", "Si", "Sc", "Sc", "Sc", "Sc", "Ir", "Sc", "Sc", "Ir", "Si", "Ir", "Ir", "Ir", "Ir", "Ir", "Ir", "Ir", "Ir", "Ir", "Sc", "Sc", "Sc", "Sc", "Sc", "Sc", "Sc", "Ir", "Sc", "Ir", "Sc", "Ir", "Sc", "Ir", "Sc", "Ir", "Sc", "Ir", "Sc", "Ir", "Sc", "Ir", "Sc", "Ir", "Sc", "Ir", "Sc", "Ir", "Sc", "Ir"], "cartesian_positions_angstrom": [[-11.993, 0.485, -15.976], [-11.989, -2.905, -15.971], [-3.016, 0.46, -15.905], [-3.025, 3.8, -15.901], [-7.522, 0.415, -15.88], [-7.525, 3.834, -15.86], [-9.744, 2.124, -15.917], [-5.3, 2.127, -15.884], [-0.765, 5.455, -15.902], [-5.263, -1.203, -15.812], [-9.802, -1.208, -15.803], [-0.712, 2.122, -15.775], [-12.048, 2.119, -13.849], [-7.548, 2.097, -13.81], [-3.028, 2.134, -13.79], [-12.128, -1.202, -13.815], [-3.039, 5.466, -13.748], [-9.809, 0.514, -13.563], [-5.256, 0.492, -13.542], [-7.565, -1.183, -13.577], [-9.775, 3.716, -13.536], [-5.303, 3.738, -13.532], [-0.866, 3.83, -13.53], [-0.82, 0.403, -13.523], [-11.573, 2.171, -11.534], [-3.748, 2.163, -11.511], [-2.098, 5.473, -11.487], [-7.664, 2.173, -11.483], [-6.034, -1.195, -11.44], [-13.287, -1.17, -11.434], [-9.367, -1.19, -11.404], [-3.994, -0.061, -10.684], [-0.047, 6.579, -10.655], [-11.375, -0.036, -10.643], [-1.845, 3.26, -10.628], [-5.736, 3.267, -10.607], [-9.607, 3.26, -10.599], [-7.687, 0.06, -10.432], [-3.885, 0.002, -8.295], [-0.028, 0.005, -8.28], [-11.496, 0.004, -8.275], [-1.886, 3.333, -8.26], [-5.74, 3.341, -8.25], [-9.623, 3.34, -8.246], [-7.687, 0.026, -8.126], [-1.949, 1.108, -7.484], [-13.432, 1.114, -7.479], [-11.554, -2.213, -7.48], [-3.819, 4.455, -7.475], [-7.682, 4.44, -7.461], [-5.752, 1.13, -7.437], [-9.62, 1.129, -7.434], [-7.693, 4.442, -5.104], [-3.846, 4.442, -5.104], [-5.77, 1.11, -5.104], [0.0, 4.442, -5.104], [-1.923, 1.11, -5.104], [-9.616, 1.11, -5.104], [-11.539, -2.221, -5.104], [-5.77, -1.11, -4.318], [-1.923, 5.552, -4.318], [-3.846, 2.221, -4.318], [-11.539, 2.221, -4.318], [0.0, 2.221, -4.318], [-7.693, 2.221, -4.318], [-9.616, -1.11, -4.318], [-5.77, -1.11, -1.963], [-1.923, 5.552, -1.963], [-3.846, 2.221, -1.963], [-11.539, 2.221, -1.963], [0.0, 2.221, -1.963], [-7.693, 2.221, -1.963], [-9.616, -1.11, -1.963], [-3.846, 0.0, -1.178], [0.0, 6.662, -1.178], [-1.923, 3.331, -1.178], [-9.616, 3.331, -1.178], [-11.539, 0.0, -1.178], [-5.77, 3.331, -1.178], [-7.693, 0.0, -1.178], [-3.846, 0.0, 1.178], [0.0, 6.662, 1.178], [-1.923, 3.331, 1.178], [-9.616, 3.331, 1.178], [-11.539, 0.0, 1.178], [-5.77, 3.331, 1.178], [-7.693, 0.0, 1.178], [-1.923, 1.11, 1.963], [-11.539, -2.221, 1.963], [0.0, 4.442, 1.963], [-7.693, 4.442, 1.963], [-9.616, 1.11, 1.963], [-3.846, 4.442, 1.963], [-5.77, 1.11, 1.963], [-1.923, 1.11, 4.318], [-11.539, -2.221, 4.318], [0.0, 4.442, 4.318], [-7.693, 4.442, 4.318], [-9.616, 1.11, 4.318], [-3.846, 4.442, 4.318], [-5.77, 1.11, 4.318], [0.0, 2.221, 5.104], [-9.616, -1.11, 5.104], [-11.539, 2.221, 5.104], [-5.77, -1.11, 5.104], [-7.693, 2.221, 5.104], [-1.923, 5.552, 5.104], [-3.846, 2.221, 5.104], [-5.787, -1.13, 7.432], [-1.92, 5.527, 7.436], [-3.85, 2.222, 7.46], [-13.446, -1.125, 7.473], [-7.718, 2.209, 7.478], [-11.58, 2.224, 7.483], [-9.6, -1.118, 7.478], [-3.855, -0.026, 8.122], [-1.906, 3.317, 8.249], [-5.791, 3.324, 8.246], [-11.514, -0.001, 8.257], [-7.664, -0.007, 8.275], [-9.656, 3.322, 8.279], [-0.057, -0.002, 8.292], [-3.866, -0.061, 10.426], [-5.785, 3.403, 10.597], [-1.911, 3.39, 10.603], [-11.482, 0.066, 10.624], [-7.546, 0.039, 10.642], [-9.689, 3.412, 10.653], [-0.177, 0.059, 10.678], [-5.539, 1.192, 11.405], [-9.464, 1.166, 11.43], [-2.215, 1.193, 11.437], [-3.838, 4.488, 11.477], [-11.744, -2.147, 11.483], [-13.386, 1.165, 11.503], [-7.756, 4.495, 11.532], [-10.448, 2.932, 13.522], [-10.514, -0.497, 13.527], [-5.957, 2.951, 13.535], [-1.479, 2.923, 13.531], [-3.743, 1.189, 13.574], [-1.436, 6.171, 13.543], [-5.981, -0.512, 13.564], [-12.679, -2.138, 13.744], [-8.307, 1.186, 13.811], [-12.669, 1.205, 13.78], [-3.725, 4.562, 13.802], [-8.225, 4.558, 13.844], [-10.352, 1.209, 15.77], [-5.986, 1.208, 15.797], [-1.443, 1.204, 15.812], [-10.407, -2.121, 15.903], [-1.476, 4.536, 15.88], [-5.919, 4.539, 15.918], [-3.704, 2.826, 15.858], [-3.701, -0.419, 15.878], [-12.667, -0.47, 15.898], [-12.655, 2.868, 15.904], [-8.168, 2.904, 15.963], [-8.174, -0.488, 15.981], [-5.918, -0.456, 18.143], [-3.687, 4.535, 18.145], [-10.421, -0.459, 18.13], [-8.166, 4.536, 18.2], [-1.451, 2.875, 18.101], [-12.668, -2.125, 18.135], [-5.917, 2.869, 18.139], [-3.684, 1.209, 18.141], [-10.418, 2.872, 18.131], [-8.168, 1.211, 18.161], [-1.449, 6.197, 18.104], [-12.65, 1.205, 18.139], [-8.184, -0.458, 20.41], [-5.922, 4.54, 20.378], [-12.649, -0.46, 20.372], [-10.427, -2.122, 20.368], [-3.688, 2.878, 20.382], [-1.442, 1.207, 20.315], [-8.181, 2.871, 20.41], [-5.934, 1.208, 20.37], [-12.65, 2.869, 20.371], [-10.409, 1.205, 20.367], [-3.69, -0.468, 20.382], [-1.432, 4.536, 20.348]]}, "structure_relaxed_in_r2scan": {"lattice_angstrom": [[0.0, 6.662, 0.0], [-13.463, -3.331, 0.0], [-2.952, 2.457, 38.545]], "species": ["Sc", "Sc", "Sc", "Sc", "Sc", "Sc", "Ir", "Ir", "Ir", "Ir", "Ir", "Ir", "Ir", "Ir", "Ir", "Si", "Ir", "Sc", "Sc", "Ir", "Sc", "Sc", "Sc", "Sc", "Si", "Si", "Si", "Si", "Si", "Si", "Si", "Si", "Si", "Si", "Si", "Si", "Si", "Si", "Si", "Si", "Si", "Si", "Si", "Si", "Si", "Si", "Si", "Si", "Si", "Si", "Si", "Si", "Si", "Si", "Si", "Si", "Si", "Si", "Si", "Si", "Si", "Si", "Si", "Si", "Si", "Si", "Si", "Si", "Si", "Si", "Si", "Si", "Si", "Si", "Si", "Si", "Si", "Si", "Si", "Si", "Si", "Si", "Si", "Si", "Si", "Si", "Si", "Si", "Si", "Si", "Si", "Si", "Si", "Si", "Si", "Si", "Si", "Si", "Si", "Si", "Si", "Si", "Si", "Si", "Si", "Si", "Si", "Si", "Si", "Si", "Si", "Si", "Si", "Si", "Si", "Si", "Si", "Si", "Si", "Si", "Si", "Si", "Si", "Si", "Si", "Si", "Si", "Si", "Si", "Si", "Si", "Si", "Si", "Si", "Si", "Si", "Sc", "Sc", "Sc", "Sc", "Ir", "Sc", "Sc", "Ir", "Si", "Ir", "Ir", "Ir", "Ir", "Ir", "Ir", "Ir", "Ir", "Ir", "Sc", "Sc", "Sc", "Sc", "Sc", "Sc", "Sc", "Ir", "Sc", "Ir", "Sc", "Ir", "Sc", "Ir", "Sc", "Ir", "Sc", "Ir", "Sc", "Ir", "Sc", "Ir", "Sc", "Ir", "Sc", "Ir", "Sc", "Ir", "Sc", "Ir"], "cartesian_positions_angstrom": [[-11.906, 0.441, -15.976], [-11.897, -2.925, -15.939], [-2.925, 0.433, -15.919], [-2.938, 3.763, -15.912], [-7.418, 0.402, -15.903], [-7.429, 3.791, -15.871], [-9.658, 2.099, -15.925], [-5.202, 2.098, -15.91], [-0.677, 5.421, -15.925], [-5.163, -1.233, -15.886], [-9.686, -1.239, -15.856], [-0.647, 2.094, -15.836], [-11.953, 2.049, -13.863], [-7.42, 2.078, -13.817], [-2.919, 2.1, -13.796], [-12.0, -1.19, -13.763], [-2.971, 5.442, -13.796], [-9.67, 0.477, -13.6], [-5.144, 0.451, -13.572], [-7.412, -1.209, -13.695], [-9.691, 3.71, -13.514], [-5.194, 3.733, -13.553], [-0.78, 3.802, -13.547], [-0.709, 0.374, -13.549], [-11.622, 2.155, -11.538], [-3.741, 2.144, -11.523], [-2.157, 5.478, -11.515], [-7.697, 2.164, -11.496], [-6.061, -1.192, -11.463], [-13.37, -1.177, -11.409], [-9.607, -1.174, -11.338], [-4.037, -0.068, -10.657], [-0.099, 6.564, -10.648], [-11.512, -0.018, -10.567], [-1.884, 3.273, -10.608], [-5.765, 3.248, -10.628], [-9.66, 3.238, -10.594], [-7.788, 0.014, -10.493], [-3.918, 0.023, -8.277], [-0.055, 0.017, -8.271], [-11.549, 0.019, -8.223], [-1.915, 3.358, -8.243], [-5.759, 3.354, -8.261], [-9.642, 3.346, -8.24], [-7.722, 0.028, -8.167], [-1.974, 1.125, -7.482], [-13.469, 1.131, -7.457], [-11.576, -2.212, -7.474], [-3.848, 4.467, -7.469], [-7.699, 4.447, -7.467], [-5.794, 1.141, -7.444], [-9.642, 1.131, -7.436], [-7.693, 4.442, -5.104], [-3.846, 4.442, -5.104], [-5.77, 1.11, -5.104], [0.0, 4.442, -5.104], [-1.923, 1.11, -5.104], [-9.616, 1.11, -5.104], [-11.539, -2.221, -5.104], [-5.77, -1.11, -4.318], [-1.923, 5.552, -4.318], [-3.846, 2.221, -4.318], [-11.539, 2.221, -4.318], [0.0, 2.221, -4.318], [-7.693, 2.221, -4.318], [-9.616, -1.11, -4.318], [-5.77, -1.11, -1.963], [-1.923, 5.552, -1.963], [-3.846, 2.221, -1.963], [-11.539, 2.221, -1.963], [0.0, 2.221, -1.963], [-7.693, 2.221, -1.963], [-9.616, -1.11, -1.963], [-3.846, 0.0, -1.178], [0.0, 6.662, -1.178], [-1.923, 3.331, -1.178], [-9.616, 3.331, -1.178], [-11.539, 0.0, -1.178], [-5.77, 3.331, -1.178], [-7.693, 0.0, -1.178], [-3.846, 0.0, 1.178], [0.0, 6.662, 1.178], [-1.923, 3.331, 1.178], [-9.616, 3.331, 1.178], [-11.539, 0.0, 1.178], [-5.77, 3.331, 1.178], [-7.693, 0.0, 1.178], [-1.923, 1.11, 1.963], [-11.539, -2.221, 1.963], [0.0, 4.442, 1.963], [-7.693, 4.442, 1.963], [-9.616, 1.11, 1.963], [-3.846, 4.442, 1.963], [-5.77, 1.11, 1.963], [-1.923, 1.11, 4.318], [-11.539, -2.221, 4.318], [0.0, 4.442, 4.318], [-7.693, 4.442, 4.318], [-9.616, 1.11, 4.318], [-3.846, 4.442, 4.318], [-5.77, 1.11, 4.318], [0.0, 2.221, 5.104], [-9.616, -1.11, 5.104], [-11.539, 2.221, 5.104], [-5.77, -1.11, 5.104], [-7.693, 2.221, 5.104], [-1.923, 5.552, 5.104], [-3.846, 2.221, 5.104], [-5.804, -1.134, 7.436], [-1.952, 5.519, 7.44], [-3.862, 2.216, 7.464], [-13.468, -1.138, 7.469], [-7.738, 2.208, 7.474], [-11.596, 2.203, 7.479], [-9.624, -1.132, 7.463], [-3.882, -0.03, 8.154], [-1.919, 3.306, 8.253], [-5.807, 3.312, 8.24], [-11.535, -0.028, 8.246], [-7.703, -0.018, 8.237], [-9.68, 3.31, 8.272], [-0.078, -0.026, 8.271], [-3.938, -0.024, 10.473], [-5.826, 3.423, 10.595], [-1.934, 3.41, 10.615], [-11.515, 0.056, 10.613], [-7.657, 0.023, 10.589], [-9.735, 3.427, 10.649], [-0.209, 0.062, 10.647], [-5.727, 1.176, 11.351], [-9.529, 1.172, 11.419], [-2.225, 1.188, 11.445], [-3.863, 4.495, 11.486], [-11.8, -2.15, 11.512], [-13.382, 1.183, 11.516], [-7.8, 4.504, 11.539], [-10.388, 2.95, 13.544], [-10.468, -0.487, 13.55], [-5.904, 2.956, 13.524], [-1.407, 2.921, 13.541], [-3.637, 1.197, 13.669], [-1.364, 6.202, 13.564], [-5.894, -0.489, 13.596], [-12.655, -2.122, 13.788], [-8.242, 1.177, 13.766], [-12.598, 1.226, 13.79], [-3.641, 4.578, 13.808], [-8.175, 4.6, 13.857], [-10.33, 1.224, 15.829], [-5.906, 1.229, 15.848], [-1.386, 1.222, 15.872], [-10.354, -2.104, 15.918], [-1.418, 4.552, 15.904], [-5.871, 4.555, 15.919], [-3.645, 2.859, 15.862], [-3.637, -0.411, 15.894], [-12.62, -0.445, 15.904], [-12.607, 2.888, 15.912], [-8.114, 2.915, 15.934], [-8.123, -0.456, 15.971], [-5.871, -0.444, 18.151], [-3.636, 4.551, 18.159], [-10.371, -0.445, 18.14], [-8.113, 4.551, 18.195], [-1.401, 2.89, 18.121], [-12.614, -2.108, 18.154], [-5.87, 2.888, 18.146], [-3.636, 1.224, 18.153], [-10.362, 2.891, 18.137], [-8.118, 1.227, 18.169], [-1.397, 6.214, 18.127], [-12.603, 1.22, 18.153], [-8.134, -0.444, 20.416], [-5.873, 4.552, 20.39], [-12.604, -0.448, 20.394], [-10.371, -2.109, 20.379], [-3.634, 2.888, 20.403], [-1.39, 1.224, 20.345], [-8.128, 2.886, 20.414], [-5.882, 1.221, 20.378], [-12.601, 2.888, 20.39], [-10.365, 1.22, 20.384], [-3.641, -0.449, 20.399], [-1.383, 4.545, 20.368]]}}], "notes_on_the_results": {"notes": ["at electron barriers under 0.11 eV the Fermi level is inside r²SCAN's own conduction band, whose electrons may hold the barrier up", "in 1 of its 3 cells the two crystals have mixed, so the interface isn't abrupt: the barrier there is that of the mixed layer found, and not of the contact's own crystal and face, and the interface energy includes the heat of that reaction, as far as this thin cell and short search let it go", "the search could add or remove atoms at the chemical potentials given, as if from a reservoir, and the interface energy includes what that gained; had the two crystals been their only source, with pure elements left over, the same cells would give 0.66 J/m², or less if those elements reacted in turn"]}, "run_times": ["structure search with the learned potential PET-MAD, 5 runs (103 to 184 atoms): 548 to 912 s each on 16 vCPUs (AMD EPYC).", "r²SCAN relaxation in our DFT code, 3 runs (103 to 184 atoms): 74 to 441 s each on 16 vCPUs (AMD EPYC, Intel Xeon).", "r²SCAN single point in our DFT code (103 atoms): 258 s on 16 vCPUs (AMD EPYC).", "r²SCAN single point in our DFT code, 2 runs (137 to 184 atoms): 171 to 237 s each on 16 vCPUs (AMD EPYC, Intel Xeon)."]}